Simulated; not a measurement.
{"formula": "BaCaGaGeN", "space_group": "P2_1/m", "property": "optical response and colour of a metal", "method": {"name": "r²SCAN", "program": "dft", "known_error": "In our tests on 21 metals, its reflectance near 633 nm missed the measured one by 4 percentage points in the median, but by 19 to 28 in copper, TiN and AuAl₂, and in an earlier test by 38 in VN."}, "notes": ["The spectrum is that of independent particles, without local fields or spin–orbit coupling. The free electrons' damping isn't calculated, but taken as 0.1 eV. The transitions between bands are smeared by 0.1 eV, and their lifetimes, which would smooth peaks and dips, are left out.", "A reflectance is a flat surface's at normal incidence, and the colour is that of its mirror reflection in daylight. They and ε are means over polarisations. The film is free-standing and has that mean ε, and the sunlight is AM1.5G. The sphere is far smaller than the wavelength, and a value for a range is a mean over photon energy. The dip is the lowest clear local minimum from 390 to 750 nm, and its place is only rough."], "caution": "Some of these results are doubtful; see the notes after them.", "values": {"unscreened_plasma_energy_of_free_electrons_eV": null, "polarisation_of_plasmon_and_onset": "none, as they are those of the mean ε", "lowest_plasmon_eV": null, "interband_onset_eV": 0.65, "reflectance_percent": {"450 nm": 40, "550 nm": 40, "633 nm": 36, "650 nm": 36}, "permittivity_at_633_nm": {"ε1": 11, "ε2": 8.4}, "dip_in_reflectance": {"wavelength_nm": 720, "reflectance_percent": 35}, "interband_ε2": {"0.5 eV": 0.08, "0.75 eV": 3.0, "1 eV": 5.9, "1.25 eV": 8.0, "1.5 eV": 9.8, "2 eV": 8.6, "3 eV": 11, "5 eV": 7.5}, "colour_CIELAB": {"L*": 69, "a*": -3, "b*": -1, "C*": 3}, "sunlight_absorbed_by_an_opaque_piece_percent": 62, "daylight_through_a_10_nm_film_percent": 36, "width_of_hyperbolic_range_eV": 0.0, "absorption_of_a_small_sphere_in_water_um2_per_um3": {"400 to 700 nm": 11, "700 to 1350 nm": 3.2}, "mean_interband_ε2_from_800_to_2500_nm": 5.7}, "structure": {"cell": {"a": 6.963, "b": 4.037, "c": 8.703, "beta": 108.2}, "sites": [["Ba", "2e", 0.2128, 0.25, 0.4625], ["Ca", "2e", 0.1743, 0.25, 0.8783], ["Ga", "2e", 0.5385, 0.25, 0.2136], ["Ge", "2e", 0.6725, 0.25, 0.8224], ["N", "2e", 0.8237, 0.25, 0.3041]], "relaxed_in": "r²SCAN", "starting_structure": "a calculated one from the Open Quantum Materials Database"}, "ground_state": {"method": "r²SCAN", "program": "dft", "energy_above_hull_meV_per_atom": 61, "magnetic_order": "none"}, "notes_on_the_results": {"notes": ["In this method it is a semimetal, whose few free carriers depend on how the Fermi level is smeared. Their plasma energy comes out about 0.2 eV (0.3 along b, 0.1 at 47° from c and 0.1 at 29° from a), which is too rough to count as a value, and the plasmon gets none either.", "Up to 8 eV, the mean ε₂ of the transitions between bands has local peaks of 10 at 1.4 eV and 13 at 2.3 eV. It first reaches 1 at 0.65 eV.", "At 633 nm, depending on the polarisation, the reflectance runs from 33 to 38%, a contrast of 5 points.", "The absorption of a small sphere of it in water has no strong, clear peak between 0.5 and 5 eV, but rises to 51 μm² per μm³ by 5 eV. The sphere's plasmon needs ε₁ near −3.5 and a small ε₂.", "From 4.69 eV to 6.37 eV, ε₁ is negative for one polarisation and positive for another, and that is the widest of several such stretches. But to count as hyperbolic it has to be larger in size than ε₂ in both, and no such range is 0.05 eV wide. Within that stretch it comes nearest at 5.79 eV, where ε is −3.0 + 6.0i perpendicular to the bc plane and 2.9 + 5.9i along c.", "The remaining notes are on the crystal's structure and ground state.", "The ground state's bands, in r²SCAN, touch or overlap only slightly, and that functional can close a real gap."]}, "run_times": {"this_property": ["r²SCAN single point with independent-particle optics (10 atoms, 144 k-points, 72-point k-mesh for the optics, 138 bands, k·p interpolation between the k-points): 66 s on 4 vCPUs (AMD EPYC)."]}}